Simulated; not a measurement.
{"formula": "Ta2O5", "space_group": "Cm", "property": "elastic stiffness", "method": {"name": "r²SCAN, from the stresses under strains of about 1% with the atoms relaxed, at 0 K", "program": "dft", "known_error": "In our tests of r²SCAN on semiconductors and insulators without moments, the bulk modulus was typically 6% from the measured one (167 crystals), and the shear modulus 4%, mostly too high (57)."}, "notes": ["The constants are the independent ones, in Voigt's notation, with x along a and y in the plane of a and b.", "The first three moduli are a polycrystal's, as Hill's means of Reuss's and Voigt's bounds, and they give the sound speeds and the Debye temperature. The hydrostatic bulk modulus is a single crystal's, in the limit of zero pressure. The minimum conductivity is Cahill's estimate of what vibrations alone would carry in the same solid fully disordered, at high temperature, and isn't the crystal's.", "An elastically stable crystal can still have unstable vibrations.", "The values leave out spin–orbit coupling.", "The remaining notes are on the crystal's structure and ground state.", "In a wide-gap oxide of Ti, V, Nb, Ta, Mo or W, the gap in r²SCAN is typically 0 to 15% below the measured edge of absorption, by our tests."], "caution": "The crystal's structure or ground state is in some doubt; see the notes after the results.", "structure": {"cell": {"a": 12.646, "b": 6.989, "c": 7.149, "beta": 121.84}, "sites": [["Ta", "2a", 0, 0, 0], ["Ta", "2a", 0.0483, 0, 0.5536], ["Ta", "2a", 0.4796, 0, 0.4523], ["Ta", "2a", 0.5438, 0, 0.0457], ["Ta", "4b", 0.2739, 0.2641, 0.0405], ["O", "2a", 0.0739, 0, 0.3191], ["O", "2a", 0.3158, 0, 0.161], ["O", "2a", 0.5091, 0, 0.7394], ["O", "2a", 0.5946, 0, 0.3662], ["O", "2a", 0.7285, 0, 0.1449], ["O", "2a", 0.8262, 0, 0.9456], ["O", "2a", 0.9562, 0, 0.7042], ["O", "4b", 0.1249, 0.208, 0.0603], ["O", "4b", 0.165, 0.1948, 0.737], ["O", "4b", 0.4239, 0.2005, 0.9943], ["O", "4b", 0.4255, 0.269, 0.3751]], "relaxed_in": "r²SCAN", "starting_structure": "a calculated one from the Materials Project"}, "values": {"bulk_modulus_GPa": 148, "shear_modulus_GPa": 79.0, "young_modulus_GPa": 201, "poisson_ratio": 0.27, "elastically_stable": true, "elastic_constants_GPa": {"C11": 298, "C12": 106, "C13": 82.1, "C22": 255, "C23": 66.3, "C33": 290, "C44": 69.7, "C55": 85.2, "C66": 62.9, "C15": -28.7, "C25": 20.6, "C35": -37.6, "C46": 6.8}, "density_g_per_cm3": 8.2, "hydrostatic_bulk_modulus_GPa": 147, "bulk_modulus_bounds_GPa": [147, 150], "shear_modulus_bounds_GPa": [75.2, 82.8], "universal_anisotropy_index": 0.53, "bulk_over_shear_modulus": 1.88, "young_moduli_along_x_y_z_GPa": [232, 197, 246], "linear_compressibilities_along_x_y_z_per_TPa": [1.94, 2.37, 2.51], "longitudinal_sound_speed_km_per_s": 5.56, "transverse_sound_speed_km_per_s": 3.1, "mean_sound_speed_km_per_s": 3.46, "debye_temperature_K": 440, "minimum_lattice_thermal_conductivity_W_per_m_K": 1.2}, "measured": ["Measured on Ta2O5 (phase not stated): Poisson's ratio 0.23 (deposited film).", "Measured on Ta2O5 (phase not stated): Poisson's ratio 0.29 (film).", "Measured on Ta2O5 (phase not stated): Young's modulus 119 GPa (film, e-beam deposited on Co-Cr substrate).", "Measured on Ta2O5 (amorphous): Young's modulus 140 GPa (500 nm thick deposited film, nanoindentation).", "Measured on Ta2O5 (amorphous): Young's modulus 140 GPa (film).", "Measured on Ta2O5 (phase not stated): density 7.93 g/cm³ (298 K).", "Measured on Ta2O5 (phase not stated): density 8.2 g/cm³ (printed as specific gravity).", "Measured on Ta2O5 (α, orthorhombic (low)): density 8.3 g/cm³.", "Measured on Ta2O5 (phase not stated): longitudinal speed of sound 4.8 km/s (textured sputtered film, surface acoustic waves).", "Measured on Ta2O5 (phase not stated): longitudinal speed of sound 4.8 km/s (textured polycrystalline sputtered film).", "Measured on Ta2O5 (phase not stated): shear modulus 58 GPa (effective C44 of textured sputtered film, surface acoustic waves).", "Measured on Ta2O5 (phase not stated): transverse speed of sound 2.6 km/s (textured sputtered film, surface acoustic waves)."], "ground_state": {"method": "r²SCAN", "program": "dft", "energy_above_hull_meV_per_atom": 56, "magnetic_order": "none"}, "notes_on_the_results": {"notes": ["The remaining notes are on the crystal's structure and ground state.", "The crystal's relaxation began in space group P1 with 21 atoms in the primitive cell, and ended within 0.03 Å of the higher symmetry of space group Cm.", "The crystal lies 56 meV per atom above another structure of this formula, one built by analogy with a form of Nb₂O₅, in space group C2/c.", "Another structure of this formula, one from the Materials Project in space group C2/m, lies 42 meV per atom below the crystal."]}, "run_times": {"this_property": ["r²SCAN relaxation in a fixed cell for the elastic constants, 13 runs (21 atoms, 80 k-points): from 19 s (1 step) to 50 s (6 steps) on 16 vCPUs (AMD EPYC), summing to 8.9 min."]}}